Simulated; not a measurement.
{"series": "Cl in place of Al at the grain boundaries of CoAl (CsCl type)", "what_changes": "the boundary", "about": "These values are gathered from the members' own records, and the series may have further members that aren't given here. A pair of members is compared in the methods that have both. The methods disagree on it if two put it in opposite orders, each by more than any stated margin, and it's otherwise too close to tell if one is within that margin. Signs are counted likewise. A percentage is null where the mean size is within the margin. Agreement between methods doesn't show that they're right.", "quantities": [{"quantity": "segregation energy, in eV: the guest's lowest form at the boundary less its lowest in the bulk, so negative where it's bound", "methods_and_checks": ["A guest is kept to its named sort of site, in the bulk too, though it may prefer another. In our tests on 6 cases in conducting compounds, twice the area moved the lowest segregation energy by 0.03 eV on average (3% of the mean size, and at most 0.05 eV), and the change in the work of separation by 0.02 eV on average (2% of the mean size, and at most 0.03 eV). Harder searches on other potentials found a form over 0.05 eV lower, in the bulk or at the boundary, in 1 of 20 random cases, and on the faces in 1 of 20. The wider cells were of NiAl, RuAl and TiN, the searches were in those, ZrN and TaN, and neither had a silicide or an antisite. Too few measurements could be compared to pass or fail our segregation energies in conducting compounds. Against the only one, a loosely measured free energy in NiAl, r²SCAN bound the guest too strongly, by 438% of the measured size."], "members": [{"member": "Σ3 (112)[1-10] symmetric tilt boundary"}, {"member": "Σ5 (310)[001] symmetric tilt boundary"}, {"member": "Σ9 (221)[1-10] symmetric tilt boundary"}]}, {"quantity": "change in the ideal work of separation, in eV for each guest, when the boundary is parted into two free faces, with the guest in its lowest form on or just under either face", "methods_and_checks": ["A guest is kept to its named sort of site, in the bulk too, though it may prefer another. In our tests on 6 cases in conducting compounds, twice the area moved the lowest segregation energy by 0.03 eV on average (3% of the mean size, and at most 0.05 eV), and the change in the work of separation by 0.02 eV on average (2% of the mean size, and at most 0.03 eV). Harder searches on other potentials found a form over 0.05 eV lower, in the bulk or at the boundary, in 1 of 20 random cases, and on the faces in 1 of 20. The wider cells were of NiAl, RuAl and TiN, the searches were in those, ZrN and TaN, and neither had a silicide or an antisite. Too few measurements could be compared to pass or fail our changes to cohesion in conducting compounds. r²SCAN had the right sign for 0 of 2 guests that mechanical tests find to strengthen NiAl's boundaries, or for 2 of 2 with the guest left where the cut finds it. No other compound was checked."], "members": [{"member": "Σ3 (112)[1-10] symmetric tilt boundary"}, {"member": "Σ5 (310)[001] symmetric tilt boundary"}, {"member": "Σ9 (221)[1-10] symmetric tilt boundary"}]}]}